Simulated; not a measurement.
{"formula": "ZrRh2Ir", "space_group": "P4/mmm", "property": "optical response and colour of a metal", "method": {"name": "r²SCAN", "program": "dft", "known_error": "In our tests on 21 metals, its reflectance near 633 nm missed the measured one by 4 percentage points in the median, but by 19 to 28 in copper, TiN and AuAl₂, and in an earlier test by 38 in VN."}, "notes": ["The spectrum is that of independent particles, without local fields or spin–orbit coupling. The free electrons' damping isn't calculated, but taken as 0.1 eV. The transitions between bands are smeared by 0.1 eV, and their lifetimes, which would smooth peaks and dips, are left out.", "A reflectance is a flat surface's at normal incidence, and the colour is that of its mirror reflection in daylight. They and ε are means over polarisations. The film is free-standing and has that mean ε, and the sunlight is AM1.5G. The sphere is far smaller than the wavelength, and a value for a range is a mean over photon energy. The dip is the lowest clear local minimum from 390 to 750 nm, and its place is only rough.", "The lowest plasmon is taken as the first energy at which ε₁ rises through zero with an ε₂ under 2, or under 5 if that zero is sharp. The strongest peak of energy loss can lie far higher. Over 8 eV ε₁ often grazes zero, so the plasmon can be many eV wide, and another zero could have counted. Its energy hasn't been tested against measurement."], "structure": {"cell": {"a": 3.937, "c": 3.94}, "sites": [["Zr", "1a", 0, 0, 0], ["Rh", "2e", 0, 0.5, 0.5], ["Ir", "1c", 0.5, 0.5, 0]], "relaxed_in": "r²SCAN", "starting_structure": "a calculated one from the Alexandria database"}, "values": {"unscreened_plasma_energy_of_free_electrons_eV": 6.24, "least_unscreened_plasma_energy_over_polarisations_eV": 6.04, "polarisation_of_plasmon_and_onset": "none, as they are those of the mean ε", "lowest_plasmon_eV": 9.94, "interband_onset_eV": null, "reflectance_percent": {"450 nm": 55, "550 nm": 46, "633 nm": 62, "650 nm": 62}, "permittivity_at_633_nm": {"ε1": -5.6, "ε2": 25}, "dip_in_reflectance": {"wavelength_nm": 530, "reflectance_percent": 45}, "interband_ε2": {"0.5 eV": 24, "0.75 eV": 34, "1 eV": 55, "1.25 eV": 49, "1.5 eV": 35, "2 eV": 23, "3 eV": 21, "5 eV": 11}, "plasmonic_quality_−ε1/ε2_at_633_nm": 0.22, "colour_CIELAB": {"L*": 77, "a*": 11, "b*": -2, "C*": 12}, "sunlight_absorbed_by_an_opaque_piece_percent": 37, "daylight_through_a_10_nm_film_percent": 25, "width_of_hyperbolic_range_eV": 0.0, "absorption_of_a_small_sphere_in_water_um2_per_um3": {"400 to 700 nm": 11, "700 to 1350 nm": 3.5}, "mean_interband_ε2_from_800_to_2500_nm": 41}, "ground_state": {"method": "r²SCAN", "program": "dft", "energy_above_hull_meV_per_atom": 2, "magnetic_order": "none"}, "notes_on_the_results": {"notes": ["The free electrons' plasma energy is 6.24 eV (6.0 across c and 6.6 along c). The mean ε₁ first rises through zero at 0.85 eV, but with an ε₂ of 49 that is too damped to count as a plasmon. The lowest zero that is sharp, or has little loss, is the plasmon at 9.94 eV.", "Up to 8 eV, the mean ε₂ of the transitions between bands has local peaks of 56 at 1.1 eV and 28 at 3.6 eV. It is already over 1 at 0.3 eV, the lowest energy that is looked at, so no onset is given. A clear window, in which it stays under 1 just above the plasmon, is looked for only where the plasmon lies under 5 eV.", "Between 0.5 and 5 eV, a small sphere of it in water absorbs with its most prominent peak at 2.20 eV, where its cross-section for each volume is 15 μm² per μm³ and ε is −3.5 + 15i for the polarisation that absorbs most. By 5 eV that cross-section has risen further, to 38. The sphere's plasmon needs ε₁ near −3.5 and a small ε₂.", "From 0.78 eV to 1.09 eV, ε₁ is negative for one polarisation and positive for another, and that is the widest of several such stretches. But to count as hyperbolic it has to be larger in size than ε₂ in both, and no such range is 0.05 eV wide. Within that stretch it comes nearest at 0.88 eV, where ε is 14 + 47i across c and −22 + 58i along c."]}, "run_times": {"this_property": ["r²SCAN single point with independent-particle optics (4 atoms, 972 k-points, 486-point k-mesh for the optics, 73 bands, k·p interpolation between the k-points): 45 s on 4 vCPUs (AMD EPYC)."]}}